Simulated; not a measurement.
{"series": "dissociative adsorption, as the cover of the other sites changes (reaction: Si(SiH₃)₄(g) → Si(SiH₃)₃* + SiH₃*; crystal: Si; face: (001)-2×1; at the two atoms of one dimer (bare Si and bare Si))", "what_changes": "the cover of the other sites", "about": "These values are gathered from the members' own records, and the series may have further members that aren't given here. A pair of members is compared in the methods that have both. The methods disagree on it if two put it in opposite orders, each by more than any stated margin, and it's otherwise too close to tell if one is within that margin. Signs are counted likewise. A percentage is null where the mean size is within the margin. Agreement between methods doesn't show that they're right.", "quantities": [{"quantity": "the barrier from the lowest earlier minimum on the surface to the saddle, in eV", "methods_and_checks": ["Plane-wave PAW DFT on slabs in VASP 6.6.1, with no zero-point terms. A learned potential proposed the structures, r²SCAN+rVV10 converged them, and any other method is a single point on those. This sort of step missed our check against measurements. Against 3 measured activation energies of hydrides' and HCl's sticking on Si(001) and Ge(001), with zero-point terms added and the lowest of our mechanisms for each, r²SCAN+rVV10 was off by 0.33 eV on average (98% of their mean size), and too low in each. On the same structures the error was 0.26 eV (77%) in HSE06-D3(BJ), 0.21 eV (62%) in rev-vdW-DF2, 0.19 eV (57%) in RPBE. An apparent activation energy of sticking is only a rough measure of the saddle's energy from the gas. These checks, and any counts of repeated searches, are from calculations in our DFT code, another code. On our DFT code's structures for 81 cases, VASP's barriers and energies differed from that code's by a mean 0.016 eV in r²SCAN+rVV10 (1.4% of their mean size), by 0.009 eV or less in HSE06-D3(BJ) and RPBE (under 1%), and by 0.031 eV in rev-vdW-DF2 (3%). In the 38 quickest of 64 cases that were repeated whole, r²SCAN+rVV10's values differed by a median 0.013 eV (1%). But three of those searches ended with another path or site, and had values up to fourfold, or 1.5 eV, apart. RPBE has no dispersion term, so can put a state that dispersion binds, as it does a large adsorbed molecule, far too high. The methods' agreement is therefore also counted without it. A value “on a cluster” is a hybrid's on the slab, corrected to the named method on a cluster that is cut from it, and so isn't independent of that hybrid's."], "members": [{"member": "Cl", "r²SCAN+rVV10": 1.16, "HSE06-D3(BJ)": 1.16, "rev-vdW-DF2": 1.12, "RPBE": 1.31, "ωB97M-V on a cluster": 1.43}, {"member": "H", "r²SCAN+rVV10": 0.45, "HSE06-D3(BJ)": 0.47, "rev-vdW-DF2": 0.45, "RPBE": 0.86, "ωB97M-V on a cluster": 0.85}], "agreement": {"margin": 0.03, "all methods but RPBE and ωB97M-V on a cluster": {"on_each_member's_sign": {"agree": 2, "disagree": 0}, "on_each_pair's_order": {"agree": 1, "disagree": 0}}, "all methods": {"on_each_member's_sign": {"agree": 2, "disagree": 0}, "on_each_pair's_order": {"agree": 1, "disagree": 0}}, "HSE06-D3(BJ) against r²SCAN+rVV10": {"on_each_member's_sign": {"agree": 2, "disagree": 0}, "on_each_pair's_order": {"agree": 1, "disagree": 0}, "mean_difference": 0.01, "mean_absolute_difference_as_percent_of_the_mean_size": 1.2, "mean_absolute_difference_in_changes_between_members_as_percent_of_their_mean_size": 2.8}, "rev-vdW-DF2 against r²SCAN+rVV10": {"on_each_member's_sign": {"agree": 2, "disagree": 0}, "on_each_pair's_order": {"agree": 1, "disagree": 0}, "mean_difference": -0.02, "mean_absolute_difference_as_percent_of_the_mean_size": 2.5, "mean_absolute_difference_in_changes_between_members_as_percent_of_their_mean_size": 5.6}, "RPBE against r²SCAN+rVV10": {"on_each_member's_sign": {"agree": 2, "disagree": 0}, "on_each_pair's_order": {"agree": 1, "disagree": 0}, "mean_difference": 0.28, "mean_absolute_difference_as_percent_of_the_mean_size": 34.8, "mean_absolute_difference_in_changes_between_members_as_percent_of_their_mean_size": 36.6}, "ωB97M-V on a cluster against r²SCAN+rVV10": {"on_each_member's_sign": {"agree": 2, "disagree": 0}, "on_each_pair's_order": {"agree": 1, "disagree": 0}, "mean_difference": 0.335, "mean_absolute_difference_as_percent_of_the_mean_size": 41.6, "mean_absolute_difference_in_changes_between_members_as_percent_of_their_mean_size": 18.3}}}, {"quantity": "the largest rise on the whole way from the reactants to the products, any desorption included, in eV", "methods_and_checks": ["Plane-wave PAW DFT on slabs in VASP 6.6.1, with no zero-point terms. A learned potential proposed the structures, r²SCAN+rVV10 converged them, and any other method is a single point on those. This sort of step missed our check against measurements. Against 3 measured activation energies of hydrides' and HCl's sticking on Si(001) and Ge(001), with zero-point terms added and the lowest of our mechanisms for each, r²SCAN+rVV10 was off by 0.33 eV on average (98% of their mean size), and too low in each. On the same structures the error was 0.26 eV (77%) in HSE06-D3(BJ), 0.21 eV (62%) in rev-vdW-DF2, 0.19 eV (57%) in RPBE. An apparent activation energy of sticking is only a rough measure of the saddle's energy from the gas. These checks, and any counts of repeated searches, are from calculations in our DFT code, another code. On our DFT code's structures for 81 cases, VASP's barriers and energies differed from that code's by a mean 0.016 eV in r²SCAN+rVV10 (1.4% of their mean size), by 0.009 eV or less in HSE06-D3(BJ) and RPBE (under 1%), and by 0.031 eV in rev-vdW-DF2 (3%). In the 38 quickest of 64 cases that were repeated whole, r²SCAN+rVV10's values differed by a median 0.013 eV (1%). But three of those searches ended with another path or site, and had values up to fourfold, or 1.5 eV, apart. RPBE has no dispersion term, so can put a state that dispersion binds, as it does a large adsorbed molecule, far too high. The methods' agreement is therefore also counted without it. A value “on a cluster” is a hybrid's on the slab, corrected to the named method on a cluster that is cut from it, and so isn't independent of that hybrid's."], "members": [{"member": "Cl", "r²SCAN+rVV10": 1.16, "HSE06-D3(BJ)": 1.16, "rev-vdW-DF2": 1.12, "RPBE": 1.67, "ωB97M-V on a cluster": 1.43}, {"member": "H", "r²SCAN+rVV10": 0.45, "HSE06-D3(BJ)": 0.47, "rev-vdW-DF2": 0.45, "RPBE": 1.35, "ωB97M-V on a cluster": 0.85}], "agreement": {"margin": 0.03, "all methods but RPBE and ωB97M-V on a cluster": {"on_each_member's_sign": {"agree": 2, "disagree": 0}, "on_each_pair's_order": {"agree": 1, "disagree": 0}}, "all methods": {"on_each_member's_sign": {"agree": 2, "disagree": 0}, "on_each_pair's_order": {"agree": 1, "disagree": 0}}, "HSE06-D3(BJ) against r²SCAN+rVV10": {"on_each_member's_sign": {"agree": 2, "disagree": 0}, "on_each_pair's_order": {"agree": 1, "disagree": 0}, "mean_difference": 0.01, "mean_absolute_difference_as_percent_of_the_mean_size": 1.2, "mean_absolute_difference_in_changes_between_members_as_percent_of_their_mean_size": 2.8}, "rev-vdW-DF2 against r²SCAN+rVV10": {"on_each_member's_sign": {"agree": 2, "disagree": 0}, "on_each_pair's_order": {"agree": 1, "disagree": 0}, "mean_difference": -0.02, "mean_absolute_difference_as_percent_of_the_mean_size": 2.5, "mean_absolute_difference_in_changes_between_members_as_percent_of_their_mean_size": 5.6}, "RPBE against r²SCAN+rVV10": {"on_each_member's_sign": {"agree": 2, "disagree": 0}, "on_each_pair's_order": {"agree": 1, "disagree": 0}, "mean_difference": 0.705, "mean_absolute_difference_as_percent_of_the_mean_size": 87.6, "mean_absolute_difference_in_changes_between_members_as_percent_of_their_mean_size": 54.9}, "ωB97M-V on a cluster against r²SCAN+rVV10": {"on_each_member's_sign": {"agree": 2, "disagree": 0}, "on_each_pair's_order": {"agree": 1, "disagree": 0}, "mean_difference": 0.335, "mean_absolute_difference_as_percent_of_the_mean_size": 41.6, "mean_absolute_difference_in_changes_between_members_as_percent_of_their_mean_size": 18.3}}}, {"quantity": "the saddle's energy from the gas, in eV", "methods_and_checks": ["Plane-wave PAW DFT on slabs in VASP 6.6.1, with no zero-point terms. A learned potential proposed the structures, r²SCAN+rVV10 converged them, and any other method is a single point on those. This sort of step missed our check against measurements. Against 3 measured activation energies of hydrides' and HCl's sticking on Si(001) and Ge(001), with zero-point terms added and the lowest of our mechanisms for each, r²SCAN+rVV10 was off by 0.33 eV on average (98% of their mean size), and too low in each. On the same structures the error was 0.26 eV (77%) in HSE06-D3(BJ), 0.21 eV (62%) in rev-vdW-DF2, 0.19 eV (57%) in RPBE. An apparent activation energy of sticking is only a rough measure of the saddle's energy from the gas. These checks, and any counts of repeated searches, are from calculations in our DFT code, another code. On our DFT code's structures for 81 cases, VASP's barriers and energies differed from that code's by a mean 0.016 eV in r²SCAN+rVV10 (1.4% of their mean size), by 0.009 eV or less in HSE06-D3(BJ) and RPBE (under 1%), and by 0.031 eV in rev-vdW-DF2 (3%). In the 38 quickest of 64 cases that were repeated whole, r²SCAN+rVV10's values differed by a median 0.013 eV (1%). But three of those searches ended with another path or site, and had values up to fourfold, or 1.5 eV, apart. RPBE has no dispersion term, so can put a state that dispersion binds, as it does a large adsorbed molecule, far too high. The methods' agreement is therefore also counted without it. A value “on a cluster” is a hybrid's on the slab, corrected to the named method on a cluster that is cut from it, and so isn't independent of that hybrid's."], "members": [{"member": "Cl", "r²SCAN+rVV10": 0.02, "HSE06-D3(BJ)": -0.24, "rev-vdW-DF2": -0.08, "RPBE": 1.67, "ωB97M-V on a cluster": 0.12}, {"member": "H", "r²SCAN+rVV10": -0.13, "HSE06-D3(BJ)": -0.42, "rev-vdW-DF2": -0.19, "RPBE": 1.35, "ωB97M-V on a cluster": 0.06}], "agreement": {"margin": 0.03, "all methods but RPBE and ωB97M-V on a cluster": {"on_each_member's_sign": {"agree": 1, "disagree": 0, "too_close_to_tell": 1}, "on_each_pair's_order": {"agree": 1, "disagree": 0}}, "all methods": {"on_each_member's_sign": {"agree": 0, "disagree": 2}, "on_each_pair's_order": {"agree": 1, "disagree": 0}}, "HSE06-D3(BJ) against r²SCAN+rVV10": {"on_each_member's_sign": {"agree": 1, "disagree": 0, "too_close_to_tell": 1}, "on_each_pair's_order": {"agree": 1, "disagree": 0}, "mean_difference": -0.275, "mean_absolute_difference_as_percent_of_the_mean_size": 366.7, "mean_absolute_difference_in_changes_between_members_as_percent_of_their_mean_size": 20.0}, "rev-vdW-DF2 against r²SCAN+rVV10": {"on_each_member's_sign": {"agree": 1, "disagree": 0, "too_close_to_tell": 1}, "on_each_pair's_order": {"agree": 1, "disagree": 0}, "mean_difference": -0.08, "mean_absolute_difference_as_percent_of_the_mean_size": 106.7, "mean_absolute_difference_in_changes_between_members_as_percent_of_their_mean_size": 26.7}, "RPBE against r²SCAN+rVV10": {"on_each_member's_sign": {"agree": 0, "disagree": 1, "too_close_to_tell": 1}, "on_each_pair's_order": {"agree": 1, "disagree": 0}, "mean_difference": 1.56, "mean_absolute_difference_as_percent_of_the_mean_size": 2086.7, "mean_absolute_difference_in_changes_between_members_as_percent_of_their_mean_size": 113.3}, "ωB97M-V on a cluster against r²SCAN+rVV10": {"on_each_member's_sign": {"agree": 0, "disagree": 1, "too_close_to_tell": 1}, "on_each_pair's_order": {"agree": 1, "disagree": 0}, "mean_difference": 0.145, "mean_absolute_difference_as_percent_of_the_mean_size": 193.3, "mean_absolute_difference_in_changes_between_members_as_percent_of_their_mean_size": 60.0}}}, {"quantity": "the adsorption energy, in eV", "methods_and_checks": ["Plane-wave PAW DFT on slabs in VASP 6.6.1, with no zero-point terms. A learned potential proposed the structures, r²SCAN+rVV10 converged them, and any other method is a single point on those. This sort of step missed our check against measurements. Against 3 measured activation energies of hydrides' and HCl's sticking on Si(001) and Ge(001), with zero-point terms added and the lowest of our mechanisms for each, r²SCAN+rVV10 was off by 0.33 eV on average (98% of their mean size), and too low in each. On the same structures the error was 0.26 eV (77%) in HSE06-D3(BJ), 0.21 eV (62%) in rev-vdW-DF2, 0.19 eV (57%) in RPBE. An apparent activation energy of sticking is only a rough measure of the saddle's energy from the gas. These checks, and any counts of repeated searches, are from calculations in our DFT code, another code. On our DFT code's structures for 81 cases, VASP's barriers and energies differed from that code's by a mean 0.016 eV in r²SCAN+rVV10 (1.4% of their mean size), by 0.009 eV or less in HSE06-D3(BJ) and RPBE (under 1%), and by 0.031 eV in rev-vdW-DF2 (3%). In the 38 quickest of 64 cases that were repeated whole, r²SCAN+rVV10's values differed by a median 0.013 eV (1%). But three of those searches ended with another path or site, and had values up to fourfold, or 1.5 eV, apart. RPBE has no dispersion term, so can put a state that dispersion binds, as it does a large adsorbed molecule, far too high. The methods' agreement is therefore also counted without it. A value “on a cluster” is a hybrid's on the slab, corrected to the named method on a cluster that is cut from it, and so isn't independent of that hybrid's."], "members": [{"member": "Cl", "r²SCAN+rVV10": -1.13, "HSE06-D3(BJ)": -1.4, "rev-vdW-DF2": -1.2, "RPBE": 0.36, "ωB97M-V on a cluster": -1.31}, {"member": "H", "r²SCAN+rVV10": -0.58, "HSE06-D3(BJ)": -0.89, "rev-vdW-DF2": -0.65, "RPBE": 0.48, "ωB97M-V on a cluster": -0.79}], "agreement": {"margin": 0.03, "all methods but RPBE and ωB97M-V on a cluster": {"on_each_member's_sign": {"agree": 2, "disagree": 0}, "on_each_pair's_order": {"agree": 1, "disagree": 0}}, "all methods": {"on_each_member's_sign": {"agree": 0, "disagree": 2}, "on_each_pair's_order": {"agree": 1, "disagree": 0}}, "HSE06-D3(BJ) against r²SCAN+rVV10": {"on_each_member's_sign": {"agree": 2, "disagree": 0}, "on_each_pair's_order": {"agree": 1, "disagree": 0}, "mean_difference": -0.29, "mean_absolute_difference_as_percent_of_the_mean_size": 33.9, "mean_absolute_difference_in_changes_between_members_as_percent_of_their_mean_size": 7.3}, "rev-vdW-DF2 against r²SCAN+rVV10": {"on_each_member's_sign": {"agree": 2, "disagree": 0}, "on_each_pair's_order": {"agree": 1, "disagree": 0}, "mean_difference": -0.07, "mean_absolute_difference_as_percent_of_the_mean_size": 8.2, "mean_absolute_difference_in_changes_between_members_as_percent_of_their_mean_size": 0.0}, "RPBE against r²SCAN+rVV10": {"on_each_member's_sign": {"agree": 0, "disagree": 2}, "on_each_pair's_order": {"agree": 1, "disagree": 0}, "mean_difference": 1.27, "mean_absolute_difference_as_percent_of_the_mean_size": 149.1, "mean_absolute_difference_in_changes_between_members_as_percent_of_their_mean_size": 78.2}, "ωB97M-V on a cluster against r²SCAN+rVV10": {"on_each_member's_sign": {"agree": 2, "disagree": 0}, "on_each_pair's_order": {"agree": 1, "disagree": 0}, "mean_difference": -0.195, "mean_absolute_difference_as_percent_of_the_mean_size": 22.8, "mean_absolute_difference_in_changes_between_members_as_percent_of_their_mean_size": 5.5}}}, {"quantity": "the reaction energy, in eV", "methods_and_checks": ["Plane-wave PAW DFT on slabs in VASP 6.6.1, with no zero-point terms. A learned potential proposed the structures, r²SCAN+rVV10 converged them, and any other method is a single point on those. This sort of step missed our check against measurements. Against 3 measured activation energies of hydrides' and HCl's sticking on Si(001) and Ge(001), with zero-point terms added and the lowest of our mechanisms for each, r²SCAN+rVV10 was off by 0.33 eV on average (98% of their mean size), and too low in each. On the same structures the error was 0.26 eV (77%) in HSE06-D3(BJ), 0.21 eV (62%) in rev-vdW-DF2, 0.19 eV (57%) in RPBE. An apparent activation energy of sticking is only a rough measure of the saddle's energy from the gas. These checks, and any counts of repeated searches, are from calculations in our DFT code, another code. On our DFT code's structures for 81 cases, VASP's barriers and energies differed from that code's by a mean 0.016 eV in r²SCAN+rVV10 (1.4% of their mean size), by 0.009 eV or less in HSE06-D3(BJ) and RPBE (under 1%), and by 0.031 eV in rev-vdW-DF2 (3%). In the 38 quickest of 64 cases that were repeated whole, r²SCAN+rVV10's values differed by a median 0.013 eV (1%). But three of those searches ended with another path or site, and had values up to fourfold, or 1.5 eV, apart. RPBE has no dispersion term, so can put a state that dispersion binds, as it does a large adsorbed molecule, far too high. The methods' agreement is therefore also counted without it. A value “on a cluster” is a hybrid's on the slab, corrected to the named method on a cluster that is cut from it, and so isn't independent of that hybrid's."], "members": [{"member": "Cl", "r²SCAN+rVV10": -2.27, "HSE06-D3(BJ)": -2.57, "rev-vdW-DF2": -2.13, "RPBE": -0.07}, {"member": "H", "r²SCAN+rVV10": -2.86, "HSE06-D3(BJ)": -3.24, "rev-vdW-DF2": -2.75, "RPBE": -1.24, "ωB97M-V on a cluster": -3.12}], "agreement": {"margin": 0.03, "all methods but RPBE and ωB97M-V on a cluster": {"on_each_member's_sign": {"agree": 2, "disagree": 0}, "on_each_pair's_order": {"agree": 1, "disagree": 0}}, "all methods": {"on_each_member's_sign": {"agree": 2, "disagree": 0}, "on_each_pair's_order": {"agree": 1, "disagree": 0}}, "HSE06-D3(BJ) against r²SCAN+rVV10": {"on_each_member's_sign": {"agree": 2, "disagree": 0}, "on_each_pair's_order": {"agree": 1, "disagree": 0}, "mean_difference": -0.34, "mean_absolute_difference_as_percent_of_the_mean_size": 13.3, "mean_absolute_difference_in_changes_between_members_as_percent_of_their_mean_size": 13.6}, "rev-vdW-DF2 against r²SCAN+rVV10": {"on_each_member's_sign": {"agree": 2, "disagree": 0}, "on_each_pair's_order": {"agree": 1, "disagree": 0}, "mean_difference": 0.125, "mean_absolute_difference_as_percent_of_the_mean_size": 4.9, "mean_absolute_difference_in_changes_between_members_as_percent_of_their_mean_size": 5.1}, "RPBE against r²SCAN+rVV10": {"on_each_member's_sign": {"agree": 2, "disagree": 0}, "on_each_pair's_order": {"agree": 1, "disagree": 0}, "mean_difference": 1.91, "mean_absolute_difference_as_percent_of_the_mean_size": 74.5, "mean_absolute_difference_in_changes_between_members_as_percent_of_their_mean_size": 98.3}}}]}